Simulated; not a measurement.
{"formula": "CaPdSi", "space_group": "P2_1/c", "property": "shifts of the vibrations at Γ with pressure", "method": {"name": "harmonic modes at Γ, from force constants by perturbation theory in r²SCAN, in cells with 2% less and more volume, with the shape and atoms relaxed", "program": "The DFT code, with our own scripts for the modes and their slopes", "known_error": "In our only test on a metal, Sb, the slope was nearly twice the measured one, while in 14 insulators without moments, half of 62 measured slopes, all under 10 cm⁻¹ per GPa, were met within 0.4."}, "notes": ["A Grüneisen parameter is −d ln ν/d ln V, and a slope is that times the frequency over the bulk modulus, both at zero pressure and 0 K.", "In our tests, two codes' Grüneisen parameters differed by up to 0.15 for lines above 170 cm⁻¹, and mostly by up to 0.4 for those from 90 to 150, and none under 90 was compared. For a line near 90 cm⁻¹ that pressure softens fast, they were −5.9 and −4.4.", "In our tests on 20 non-magnetic metals in r²SCAN, 1.5 times the k-points along each axis changed the highest line's Grüneisen parameter by 3% or less in 18, and by 10 and 14% in the other two.", "The cell's angles change too, so the axes' changes needn't add up to the volume's.", "The k-points can move a metal's low modes far: in our tests a denser mesh raised one by half in one metal, and made a large imaginary one real in another."], "caution": "Some of these results are doubtful; see the notes after them.", "structure": {"cell": {"a": 5.883, "b": 5.752, "c": 7.767, "beta": 116.54}, "sites": [["Ca", "4e", 0.2038, 0.1284, 0.3845], ["Pd", "4e", 0.3862, 0.6121, 0.3119], ["Si", "4e", 0.2184, 0.6191, 0.5464]], "relaxed_in": "r²SCAN", "starting_structure": "a calculated one from the Materials Project"}, "values": {"highest_mode_slope_cm-1_per_GPa": 3.3, "highest_mode_gruneisen_parameter": 0.56, "least_gruneisen_parameter_of_modes_from_50_cm-1": -0.6, "modes": [{"frequency_cm-1": 76, "symmetry": "Bu", "allowed_in": "infrared", "gruneisen_parameter": -0.6, "slope_cm-1_per_GPa": -0.7, "kinetic_energy_and_motion": "Pd 88%"}, {"frequency_cm-1": 86, "symmetry": "Bg", "allowed_in": "Raman", "gruneisen_parameter": 0.8, "slope_cm-1_per_GPa": 1.1, "kinetic_energy_and_motion": "Pd 92%"}, {"frequency_cm-1": 97, "symmetry": "Ag", "allowed_in": "Raman", "gruneisen_parameter": 2.2, "slope_cm-1_per_GPa": 3.3, "kinetic_energy_and_motion": "Pd 84%"}, {"frequency_cm-1": 98, "symmetry": "Au", "allowed_in": "infrared", "gruneisen_parameter": 1.3, "slope_cm-1_per_GPa": 1.9, "kinetic_energy_and_motion": "Pd 86%"}, {"frequency_cm-1": 111, "symmetry": "Bg", "allowed_in": "Raman", "gruneisen_parameter": 4.9, "slope_cm-1_per_GPa": 8.3, "kinetic_energy_and_motion": "Pd 50%, Si 30%, Ca 20%"}, {"frequency_cm-1": 114, "symmetry": "Ag", "allowed_in": "Raman", "gruneisen_parameter": 0.8, "slope_cm-1_per_GPa": 1.4, "kinetic_energy_and_motion": "Pd 89%"}, {"frequency_cm-1": 125, "symmetry": "Ag", "allowed_in": "Raman", "gruneisen_parameter": 1.7, "slope_cm-1_per_GPa": 3.2, "kinetic_energy_and_motion": "Ca 59%, Pd 25%, Si 15%"}, {"frequency_cm-1": 127, "symmetry": "Au", "allowed_in": "infrared", "gruneisen_parameter": 0.5, "slope_cm-1_per_GPa": 1.0, "kinetic_energy_and_motion": "Pd 92%"}, {"frequency_cm-1": 127, "symmetry": "Bg", "allowed_in": "Raman", "gruneisen_parameter": 0.3, "slope_cm-1_per_GPa": 0.7, "kinetic_energy_and_motion": "Pd 93%"}, {"frequency_cm-1": 135, "symmetry": "Bu", "allowed_in": "infrared", "gruneisen_parameter": 1.4, "slope_cm-1_per_GPa": 2.8, "kinetic_energy_and_motion": "Ca 73%, Pd 17%"}, {"frequency_cm-1": 141, "symmetry": "Ag", "allowed_in": "Raman", "gruneisen_parameter": 0.8, "slope_cm-1_per_GPa": 1.8, "kinetic_energy_and_motion": "Pd 72%, Ca 25%"}, {"frequency_cm-1": 142, "symmetry": "Au", "allowed_in": "infrared", "gruneisen_parameter": 1.9, "slope_cm-1_per_GPa": 4.2, "kinetic_energy_and_motion": "Ca 92%"}, {"frequency_cm-1": 157, "symmetry": "Au", "allowed_in": "infrared", "gruneisen_parameter": 1.7, "slope_cm-1_per_GPa": 4.0, "kinetic_energy_and_motion": "Ca 71%, Pd 24%"}, {"frequency_cm-1": 166, "symmetry": "Bu", "allowed_in": "infrared", "gruneisen_parameter": 1.5, "slope_cm-1_per_GPa": 3.8, "kinetic_energy_and_motion": "Ca 75%, Pd 24%"}, {"frequency_cm-1": 167, "symmetry": "Bg", "allowed_in": "Raman", "gruneisen_parameter": 1.6, "slope_cm-1_per_GPa": 4.1, "kinetic_energy_and_motion": "Ca 93%"}, {"frequency_cm-1": 179, "symmetry": "Au", "allowed_in": "infrared", "gruneisen_parameter": 0.75, "slope_cm-1_per_GPa": 2.1, "kinetic_energy_and_motion": "Ca 78%"}, {"frequency_cm-1": 188, "symmetry": "Ag", "allowed_in": "Raman", "gruneisen_parameter": 2.04, "slope_cm-1_per_GPa": 5.9, "kinetic_energy_and_motion": "Ca 93%"}, {"frequency_cm-1": 188, "symmetry": "Bg", "allowed_in": "Raman", "gruneisen_parameter": 0.86, "slope_cm-1_per_GPa": 2.5, "kinetic_energy_and_motion": "Ca 49%, Pd 36%"}, {"frequency_cm-1": 192, "symmetry": "Ag", "allowed_in": "Raman", "gruneisen_parameter": 2.05, "slope_cm-1_per_GPa": 6.0, "kinetic_energy_and_motion": "Ca 61%, Si 30%"}, {"frequency_cm-1": 194, "symmetry": "Bu", "allowed_in": "infrared", "gruneisen_parameter": 1.32, "slope_cm-1_per_GPa": 3.9, "kinetic_energy_and_motion": "Ca 77%, Pd 17%"}, {"frequency_cm-1": 196, "symmetry": "Bg", "allowed_in": "Raman", "gruneisen_parameter": 1.55, "slope_cm-1_per_GPa": 4.7, "kinetic_energy_and_motion": "Ca 94%"}, {"frequency_cm-1": 246, "symmetry": "Ag", "allowed_in": "Raman", "gruneisen_parameter": 2.97, "slope_cm-1_per_GPa": 11.2, "kinetic_energy_and_motion": "Si 60%, Ca 35%"}, {"frequency_cm-1": 247, "symmetry": "Au", "allowed_in": "infrared", "gruneisen_parameter": 1.21, "slope_cm-1_per_GPa": 4.6, "kinetic_energy_and_motion": "Si 86%; stretches Pd–Si"}, {"frequency_cm-1": 254, "symmetry": "Bu", "allowed_in": "infrared", "gruneisen_parameter": 1.3, "slope_cm-1_per_GPa": 5.0, "kinetic_energy_and_motion": "Si 84%; stretches Pd–Si"}, {"frequency_cm-1": 255, "symmetry": "Bg", "allowed_in": "Raman", "gruneisen_parameter": 2.47, "slope_cm-1_per_GPa": 9.6, "kinetic_energy_and_motion": "Si 67%, Pd 18%, Ca 15%; stretches Pd–Si"}, {"frequency_cm-1": 256, "symmetry": "Bu", "allowed_in": "infrared", "gruneisen_parameter": 1.09, "slope_cm-1_per_GPa": 4.3, "kinetic_energy_and_motion": "Si 77%; stretches Pd–Si"}, {"frequency_cm-1": 272, "symmetry": "Ag", "allowed_in": "Raman", "gruneisen_parameter": 1.17, "slope_cm-1_per_GPa": 4.9, "kinetic_energy_and_motion": "Si 84%; stretches Pd–Si"}, {"frequency_cm-1": 276, "symmetry": "Au", "allowed_in": "infrared", "gruneisen_parameter": 1.59, "slope_cm-1_per_GPa": 6.7, "kinetic_energy_and_motion": "Si 68%, Ca 29%"}, {"frequency_cm-1": 280, "symmetry": "Bg", "allowed_in": "Raman", "gruneisen_parameter": 1.09, "slope_cm-1_per_GPa": 4.7, "kinetic_energy_and_motion": "Si 76%, Ca 21%; stretches Pd–Si"}, {"frequency_cm-1": 336, "symmetry": "Au", "allowed_in": "infrared", "gruneisen_parameter": 0.36, "slope_cm-1_per_GPa": 1.9, "kinetic_energy_and_motion": "Si 90%; stretches Pd–Si"}, {"frequency_cm-1": 340, "symmetry": "Bu", "allowed_in": "infrared", "gruneisen_parameter": 0.59, "slope_cm-1_per_GPa": 3.0, "kinetic_energy_and_motion": "Si 82%; stretches Pd–Si"}, {"frequency_cm-1": 352, "symmetry": "Ag", "allowed_in": "Raman", "gruneisen_parameter": 0.64, "slope_cm-1_per_GPa": 3.5, "kinetic_energy_and_motion": "Si 88%; stretches Pd–Si"}, {"frequency_cm-1": 379, "symmetry": "Bg", "allowed_in": "Raman", "gruneisen_parameter": 0.56, "slope_cm-1_per_GPa": 3.3, "kinetic_energy_and_motion": "Si 96%; stretches Pd–Si"}], "bulk_modulus_GPa": 65, "percent_change_of_axes_for_1_percent_of_volume": {"a": 0.41, "b": 0.51, "c": 0.17}}, "ground_state": {"method": "r²SCAN", "program": "dft", "energy_above_hull_meV_per_atom": 7, "magnetic_order": "none"}, "notes_on_the_results": {"notes": ["If it's really a metal, free electrons largely hide the infrared lines.", "A separate calculation of its harmonic spectrum, by frozen waves, found no imaginary mode at its own wavevectors.", "The remaining notes are on the crystal's structure and ground state.", "Learned potentials relaxed some other structures of this formula and put them higher, and DFT didn't calculate them, so one may still be lower."]}, "run_times": {"this_property": ["r²SCAN relaxation in a fixed cell, 9 runs (12 atoms, 392 k-points): from 21 s (3 steps) to 68 s (4 steps) on 16 vCPUs (Intel Xeon), summing to 6.5 min.", "r²SCAN DFPT Γ-point phonons with their ground state, 3 runs (12 atoms, 392 k-points): 32 to 54 min each on 16 vCPUs (Intel Xeon), summing to 2.1 h.", "Together these used 35 vCPU-hours."]}}